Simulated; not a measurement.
{"material": "P4/mmm PdHg(101) on Pm-3n W(100)", "family": "joints between two conductors", "design": {"substrate": "W Pm-3n", "film": "PdHg", "fit": 1}, "method": "One abrupt interface between two stoichiometric slabs in vacuum, at 0 K, with the film strained to the substrate. Indices are on the axes of each space group's standard setting. Each crystal was relaxed beforehand in r²SCAN+rVV10 in VASP. The learned potential PET-MAD ranked its faces and endings, and with D3 chose the arrangement, and but for magnetic metals and some other magnets set the film's thinning and inner displacements and each slab's far face, which DFT holds as they are. r²SCAN+rVV10 in our DFT code (PAW, 480 eV, dipole correction) relaxed up to 6 Å on each side of the interface, and the same atoms of each slab alone, for up to three pairs of endings. The values are those of the pair with the highest work of separation less the cost of its two cuts, which is the potential's less what the bare slabs gain in DFT.", "check_against_measurements": {"summary": "The works were compared with published values for 30 pairs. The 6 pairs of solid elements, whose values rest on estimated surface energies, were 0.27 J/m² off (root mean square), but the 24 of a metal on a carbide, nitride or boride, mostly measured as liquid drops and then raised by 28% (the median by which the solid metals' calculated surface energies exceed their liquids' measured surface tensions), were 1.3 J/m² too high on average, and their differences hardly beat predicting none (1.15 against 1.26 J/m²). The work functions of 41 faces, nearly all of elements, were 0.31 eV off, and 0.11 eV too low on average. Works between other compounds, and the distance, are unchecked. About a fifth of the library was added after this comparison: most of its magnets, ordered alloys and semimetals, every crystal of over 24 atoms, and those with Pr, Nd or a noble gas.", "properties": {"work of separation": {"bar": "missed, with an error in a change of 1.18 J/m², against a bar of 0.45 and 1.44 for predicting no change", "least_change_taken_as_resolved": "1.45 J/m²"}, "contact potential": {"bar": "missed, with an error in a change of 0.41 eV, against a bar of 0.30 and 0.82 for predicting no change", "least_change_taken_as_resolved": "0.45 eV"}}}, "warnings": ["Nothing tests how far the two crystals would react in time, or whether this interface could be grown. Other faces, endings or oxygen contents can give very different values."], "substrate": {"formula": "W", "space_group": "Pm-3n", "lattice_lengths_A": [5.037, 5.037, 5.037], "face": "(100)", "cells_in_the_ending": 1, "outer_planes_before_relaxing": "W₃, W at 1.3 Å, W₃ at 2.5 Å", "bare_work_function_eV": 5.12}, "film": {"formula": "PdHg", "space_group": "P4/mmm", "lattice_lengths_A": [3.03, 3.03, 3.791], "face": "(101)", "cells_in_the_ending": 1, "outer_planes_before_relaxing": "PdHg, PdHg at 2.4 Å", "on_the_relaxed_bare_face": "each element's outermost atom lies at a depth of 0.0 Å for Hg and 0.3 Å for Pd", "note": "The lattice lengths are the unstrained crystal's, and the bare levels the strained film's.", "bare_work_function_eV": 4.66}, "fit": "5 cells of PdHg(101) on 3 of W(100), with [10-1] along [010], in 76.1 Å² and 110 atoms; the film is strained by +3.8% and −0.2% in the plane and −1.3% along its normal", "values": {"work_of_separation_J_per_m2": 3.6, "shortest_distance_across_A": 2.65, "contact_potential_eV": -0.46}, "standard_errors": {}, "definitions": {"work_of_separation_J_per_m2": "The energy to part the interface into two relaxed slabs, with the film still strained.", "shortest_distance_across_A": "The shortest distance between an atom of the substrate and one of the film.", "contact_potential_eV": "The film's work function less the substrate's, on the bare faces that join."}, "search": ["the learned potential PET-MAD, with D3's dispersion, relaxed 32 placings of 2 pairs of endings, and has a work of separation of 3.63 J/m² for this one", "W ends, before relaxing and in one cell of its face, in W₃, W at 1.3 Å, W₃ at 2.5 Å", "PdHg ends, before relaxing and in one cell of its face, in PdHg, PdHg at 2.4 Å", "PdHg's (101) is (111) on the fcc-like axes that are often used for it"], "other_endings": ["in the same DFT with W ending in W, W₃ at 1.3 Å, W at 2.5 Å, which ranks 0.39 J/m² behind: contact potential +0.26 eV and work of separation 3.19 J/m², with a bare work function of 4.41 eV for W and Pd–W nearest across (its joined cell's furthest atom, of Pd, moved 0.79 Å)"], "bonding": "shortest distance across 2.65 Å (Pd–W, the film's atom first); contacts within 1.17 times their covalent radii and 0.7 Å of both atoms' shortest: Pd–W 21.0 per nm² at 2.65–3.32 Å, Hg–W 19.7 per nm² at 2.78–3.38 Å", "structure": {"cell_A": [[5.037, 0.0, 0.0], [0.0, 15.111, 0.0], [0.0, 0.0, 35.84]], "symbols": "W W W W W W W W W W W W W W W W W W W W W W W W W W W W W W W W W W W W W W W W W W W W W W W W W W W W W W W W W W W W Pd Hg Pd Hg Pd Hg Pd Hg Pd Hg Pd Hg Pd Hg Pd Hg Pd Hg Pd Hg Pd Hg Pd Hg Pd Hg Pd Hg Pd Hg Pd Hg Pd Hg Pd Hg Pd Hg Pd Hg Pd Hg Pd Hg Pd Hg Pd Hg Pd Hg", "substrate_atoms": 60, "positions_from_the_learned_potential_A": [[5.03, 2.52, 6.52], [0.0, 15.11, 7.49], [2.52, 1.25, 7.73], [2.52, 3.79, 7.73], [5.04, 2.52, 8.9], [2.52, 2.52, 10.17], [1.25, 15.11, 10.15], [3.79, 15.11, 10.15], [0.0, 2.52, 11.44], [0.0, 0.0, 12.68], [2.52, 1.26, 12.68], [2.52, 3.78, 12.68], [0.01, 2.52, 14.0], [2.53, 2.52, 15.15], [1.28, 0.0, 15.17], [3.83, 0.0, 15.14], [0.03, 2.52, 16.64], [0.2, 15.11, 17.66], [2.69, 1.25, 17.5], [2.42, 3.76, 17.53], [5.03, 7.55, 6.52], [0.0, 5.04, 7.49], [2.52, 6.29, 7.73], [2.52, 8.82, 7.73], [5.04, 7.55, 8.9], [2.52, 7.56, 10.17], [1.25, 5.04, 10.15], [3.79, 5.04, 10.15], [0.0, 7.55, 11.44], [0.0, 5.04, 12.68], [2.52, 6.3, 12.68], [2.52, 8.81, 12.68], [5.02, 7.55, 13.99], [2.47, 7.56, 15.15], [1.23, 5.04, 15.16], [3.77, 5.03, 15.18], [4.93, 7.55, 16.62], [4.89, 5.05, 17.69], [2.4, 6.28, 17.52], [2.42, 8.83, 17.51], [5.03, 12.59, 6.52], [0.0, 10.07, 7.49], [2.52, 11.32, 7.73], [2.52, 13.86, 7.73], [5.04, 12.59, 8.9], [2.52, 12.59, 10.17], [1.25, 10.07, 10.15], [3.79, 10.07, 10.15], [0.0, 12.59, 11.44], [0.0, 10.07, 12.68], [2.52, 11.33, 12.68], [2.52, 13.85, 12.68], [0.01, 12.59, 14.0], [2.53, 12.59, 15.15], [1.23, 10.06, 15.16], [3.77, 10.08, 15.17], [0.03, 12.59, 16.64], [4.9, 10.07, 17.68], [2.42, 11.35, 17.54], [2.69, 13.86, 17.5], [3.38, 10.6, 29.07], [0.81, 12.11, 29.32], [0.34, 10.6, 26.85], [2.82, 12.11, 26.84], [2.29, 10.6, 24.54], [4.81, 12.11, 24.54], [4.32, 10.65, 22.23], [1.84, 12.11, 22.19], [1.29, 10.52, 19.9], [3.97, 12.15, 19.78], [3.38, 13.62, 29.07], [0.81, 0.02, 29.32], [0.34, 13.62, 26.85], [2.82, 0.02, 26.84], [2.29, 13.62, 24.54], [4.81, 0.02, 24.54], [4.32, 13.59, 22.24], [1.75, 0.03, 22.16], [1.29, 13.53, 19.77], [3.75, 0.03, 20.03], [3.38, 1.53, 29.07], [0.81, 3.04, 29.32], [0.34, 1.53, 26.85], [2.82, 3.05, 26.84], [2.29, 1.54, 24.54], [4.81, 3.05, 24.54], [4.31, 1.56, 22.24], [1.83, 3.04, 22.18], [1.28, 1.65, 19.74], [3.95, 3.01, 19.8], [3.38, 4.56, 29.07], [0.81, 6.07, 29.32], [0.34, 4.56, 26.85], [2.82, 6.07, 26.84], [2.29, 4.56, 24.54], [4.81, 6.07, 24.54], [4.31, 4.52, 22.23], [1.72, 6.1, 22.22], [1.29, 4.64, 19.9], [3.7, 6.1, 20.05], [3.38, 7.58, 29.07], [0.81, 9.09, 29.32], [0.34, 7.58, 26.85], [2.82, 9.09, 26.84], [2.29, 7.58, 24.54], [4.81, 9.09, 24.54], [4.26, 7.58, 22.3], [1.72, 9.05, 22.22], [0.98, 7.58, 19.51], [3.7, 9.07, 20.06]], "relaxed_positions_A": [[5.03, 2.52, 6.52], [0.0, 15.11, 7.49], [2.52, 1.25, 7.73], [2.52, 3.79, 7.73], [5.04, 2.52, 8.9], [2.52, 2.52, 10.17], [1.25, 15.11, 10.15], [3.79, 15.11, 10.15], [0.0, 2.52, 11.44], [0.0, 0.0, 12.68], [2.52, 1.26, 12.68], [2.52, 3.78, 12.68], [0.01, 2.52, 14.02], [2.53, 2.52, 15.16], [1.29, 0.0, 15.18], [3.82, 0.0, 15.15], [0.01, 2.52, 16.65], [0.16, 15.11, 17.66], [2.64, 1.25, 17.55], [2.43, 3.77, 17.54], [5.03, 7.55, 6.52], [0.0, 5.04, 7.49], [2.52, 6.29, 7.73], [2.52, 8.82, 7.73], [5.04, 7.55, 8.9], [2.52, 7.56, 10.17], [1.25, 5.04, 10.15], [3.79, 5.04, 10.15], [0.0, 7.55, 11.44], [0.0, 5.04, 12.68], [2.52, 6.3, 12.68], [2.52, 8.81, 12.68], [5.01, 7.56, 14.01], [2.48, 7.56, 15.16], [1.23, 5.04, 15.18], [3.77, 5.04, 15.18], [4.96, 7.56, 16.64], [4.95, 5.05, 17.71], [2.44, 6.29, 17.56], [2.45, 8.82, 17.56], [5.03, 12.59, 6.52], [0.0, 10.07, 7.49], [2.52, 11.32, 7.73], [2.52, 13.86, 7.73], [5.04, 12.59, 8.9], [2.52, 12.59, 10.17], [1.25, 10.07, 10.15], [3.79, 10.07, 10.15], [0.0, 12.59, 11.44], [0.0, 10.07, 12.68], [2.52, 11.33, 12.68], [2.52, 13.85, 12.68], [0.01, 12.59, 14.02], [2.53, 12.59, 15.16], [1.23, 10.07, 15.18], [3.77, 10.07, 15.18], [0.02, 12.59, 16.65], [4.96, 10.06, 17.71], [2.44, 11.35, 17.54], [2.64, 13.86, 17.55], [3.45, 10.6, 29.08], [0.88, 12.11, 29.33], [0.41, 10.6, 26.87], [2.88, 12.11, 26.85], [2.36, 10.6, 24.56], [4.88, 12.11, 24.56], [4.35, 10.65, 22.27], [1.86, 12.12, 22.19], [1.32, 10.53, 19.92], [3.95, 12.15, 19.8], [3.45, 13.62, 29.08], [0.88, 0.02, 29.33], [0.41, 13.62, 26.87], [2.88, 0.02, 26.85], [2.36, 13.62, 24.56], [4.88, 0.02, 24.56], [4.33, 13.6, 22.26], [1.76, 0.03, 22.19], [1.26, 13.55, 19.8], [3.75, 0.02, 20.04], [3.45, 1.53, 29.08], [0.88, 3.04, 29.33], [0.41, 1.53, 26.87], [2.88, 3.05, 26.85], [2.36, 1.54, 24.56], [4.88, 3.05, 24.56], [4.33, 1.56, 22.26], [1.86, 3.04, 22.19], [1.25, 1.61, 19.78], [3.94, 3.01, 19.81], [3.45, 4.56, 29.08], [0.88, 6.07, 29.33], [0.41, 4.56, 26.87], [2.88, 6.07, 26.85], [2.36, 4.56, 24.56], [4.88, 6.07, 24.56], [4.35, 4.51, 22.27], [1.76, 6.1, 22.22], [1.32, 4.63, 19.91], [3.78, 6.1, 20.07], [3.45, 7.58, 29.08], [0.88, 9.09, 29.33], [0.41, 7.58, 26.87], [2.88, 9.09, 26.85], [2.36, 7.58, 24.56], [4.88, 9.09, 24.56], [4.28, 7.58, 22.34], [1.76, 9.06, 22.23], [1.07, 7.58, 19.52], [3.77, 9.07, 20.07]], "largest_force_eV_per_A": 0.079}, "run_times": ["structure search with the learned potential PET-MAD and D3 (110 atoms): 140 s on 16 vCPUs (AMD EPYC).", "r²SCAN+rVV10 relaxation of a slab in our DFT code, 5 runs (50 to 110 atoms): 65 to 633 s each on 16 vCPUs (AMD EPYC, Intel Xeon).", "r²SCAN+rVV10 single point of a slab in our DFT code, 5 runs (50 to 110 atoms): 30 to 360 s each on 16 vCPUs (AMD EPYC, Intel Xeon)."]}